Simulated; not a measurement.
{"formula": "BaTaSbO6", "space_group": "P-31c", "property": "orbital make-up of the electronic states", "method": {"name": "r²SCAN, with Löwdin's projections of the states", "program": "our DFT code", "known_error": "In our tests on 61 crystals, our DFT code and VASP agreed within 0.05 eV on a centre and 1 point on a share nine times in ten, but another choice of orbitals often changes a share by 10 to 60% of itself, and typically moves a centre by 0.1 eV, or by 0.3 for an early metal's d and 0.7 for a metal's p."}, "notes": ["Our DFT code projects the states on free atoms' orbitals, made orthogonal by Löwdin's method, and our own script averages over energy, so counts and shares are approximate.", "A shell's centre is the mean energy of the middle 80% of its filled states, over all its element's atoms, and its marks are the means around their 10% and 90% points. Its count includes its share of the bonds, so a formally empty shell has one too.", "What a shell has below the lowest energy that is counted, as in the 2s bands of N, O and F, is left out, so its count can be short.", "Energies are from the valence-band top, and states are counted down to −12 eV, or −17 for Ba 5p and Sb 5s. A shell may have gaps between its marks, so its centre is a mean and needn't be a level. Weight in a distant band can pull a mark far out, and the centre too.", "The shares of the highest filled and the lowest empty state are means over any states that are degenerate with them. Those within 0.3 eV can differ, since a flatter band nearby can outweigh that state.", "The rest of the states lies in shells that aren't named, such as most elements' outer s, or in no orbital, as between the atoms. Most metals' empty p shells aren't projected on, so their neighbours' counts and shares take in part of that weight.", "The empty d shell of Ba is projected on for the shares, and not for the counts.", "The d shell of Ba is wide enough to take in part of the neighbours' states, so its weight in the filled states can be too high.", "These states are calculated without spin–orbit coupling, which would split Ba 5p, Sb 5p and Ta 5d.", "The remaining notes are on the crystal's structure and ground state.", "In a wide-gap oxide of Ti, V, Nb, Ta, Mo or W, the gap in r²SCAN is typically 0 to 15% below the measured edge of absorption, by our tests."], "structure": {"cell": {"a": 5.363, "c": 11.422}, "sites": [["Ba", "2b", 0, 0, 0], ["Ta", "2c", "1/3", "2/3", 0.25], ["Sb", "2d", "2/3", "1/3", 0.25], ["O", "12i", -0.0006, 0.3917, 0.1524]], "relaxed_in": "r²SCAN", "starting_structure": "a calculated one from the Alexandria database"}, "values": {"filled_shells": {"Ba 5p": {"electrons_per_atom": 5.9, "centre_eV": -9.76, "lower_mark_eV": -9.8, "upper_mark_eV": -8.9}, "Ta 5d": {"electrons_per_atom": 2.3, "centre_eV": -3.15, "lower_mark_eV": -4.8, "upper_mark_eV": -1.4}, "Sb 5s": {"electrons_per_atom": 0.7, "centre_eV": -7.11, "lower_mark_eV": -7.6, "upper_mark_eV": -5.5}, "Sb 5p": {"electrons_per_atom": 1.0, "centre_eV": -4.11, "lower_mark_eV": -4.6, "upper_mark_eV": -2.2}, "O 2p": {"electrons_per_atom": 5.0, "centre_eV": -1.8, "lower_mark_eV": -4.6, "upper_mark_eV": -0.3}}, "shares_within_0.3_eV_of_the_valence_band_top_percent": {"O 2p": 96, "Ba 5d": 1, "the rest": 3}, "shares_within_0.3_eV_of_the_conduction_band_bottom_percent": {"Ta 5d": 43, "Sb 5s": 24, "O 2p": 17, "Ba 5d": 1, "the rest": 14}, "shares_of_the_highest_filled_state_percent": {"O 2p": 95, "the rest": 5}, "shares_of_the_lowest_empty_state_percent": {"Ta 5d": 39, "Sb 5s": 24, "O 2p": 14, "Ba 5d": 2, "the rest": 21}}, "ground_state": {"method": "r²SCAN", "program": "our DFT code", "energy_above_hull_meV_per_atom": 42, "magnetic_order": "none"}, "notes_on_the_results": {"notes": ["The highest energy at which Ba 5p holds most of the states is −9.65 eV, and the next band begins 2.15 eV above that."]}, "run_times": {"this_property": ["Our DFT code, r²SCAN single point with density of states, 2 runs (18 atoms, 108 k-points, 720-point k-mesh for the density of states): 18 to 23 s each on 16 vCPUs (AMD EPYC).", "Of these, the runs added for the analysis of the shells (methods run: r²SCAN) used 6.1 vCPU-minutes.", "Of these, the runs added for the analysis of the band edges (methods run: r²SCAN) used 4.8 vCPU-minutes.", "A calculation may also rest on runs that weren't added for it."]}}